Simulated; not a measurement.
{"formula": "Ir2CuSn", "space_group": "Fm-3m", "property": "optical response and colour of a metal", "method": {"name": "r²SCAN", "program": "dft", "known_error": "In our tests on 21 metals, its reflectance near 633 nm missed the measured one by 4 percentage points in the median, but by 19 to 28 in copper, TiN and AuAl₂, and in an earlier test by 38 in VN."}, "notes": ["The spectrum is that of independent particles, without local fields or spin–orbit coupling. The free electrons' damping isn't calculated, but taken as 0.1 eV. The transitions between bands are smeared by 0.1 eV, and their lifetimes, which would smooth peaks and dips, are left out.", "A reflectance is a flat surface's at normal incidence, and the colour is that of its mirror reflection in daylight. They and ε are means over polarisations. The film is free-standing and has that mean ε, and the sunlight is AM1.5G. The sphere is far smaller than the wavelength, and a value for a range is a mean over photon energy.", "r²SCAN puts the filled d bands of Cu too high, so any transitions from them begin too low, in a true metal by some tenths of an eV.", "The lowest plasmon is taken as the first energy at which ε₁ rises through zero with an ε₂ under 2, or under 5 if that zero is sharp. The strongest peak of energy loss can lie far higher. Over 8 eV ε₁ often grazes zero, so the plasmon can be many eV wide, and another zero could have counted. Its energy hasn't been tested against measurement."], "structure": {"cell": {"a": 6.194}, "sites": [["Ir", "8c", 0.25, 0.25, 0.25], ["Cu", "4a", 0, 0, 0], ["Sn", "4b", 0.5, 0.5, 0.5]], "relaxed_in": "r²SCAN", "starting_structure": "a calculated one from the Alexandria database"}, "values": {"unscreened_plasma_energy_of_free_electrons_eV": 5.72, "lowest_plasmon_eV": 20.79, "interband_onset_eV": null, "reflectance_percent": {"450 nm": 41, "550 nm": 52, "633 nm": 54, "650 nm": 54}, "permittivity_at_633_nm": {"ε1": -1.0, "ε2": 19}, "interband_ε2": {"0.5 eV": 13, "0.75 eV": 16, "1 eV": 20, "1.25 eV": 23, "1.5 eV": 22, "2 eV": 18, "3 eV": 12, "5 eV": 6.6}, "plasmonic_quality_−ε1/ε2_at_633_nm": 0.05, "colour_CIELAB": {"L*": 77, "a*": -1, "b*": 9, "C*": 9}, "sunlight_absorbed_by_an_opaque_piece_percent": 44, "daylight_through_a_10_nm_film_percent": 28, "absorption_of_a_small_sphere_in_water_um2_per_um3": {"400 to 700 nm": 17, "700 to 1350 nm": 6.3}, "mean_interband_ε2_from_800_to_2500_nm": 19}, "ground_state": {"method": "r²SCAN", "program": "dft", "energy_above_hull_meV_per_atom": 97, "magnetic_order": "none"}, "notes_on_the_results": {"notes": ["The mean ε₁ first rises through zero at 2.56 eV, but with an ε₂ of 12 that is too damped to count as a plasmon. The lowest zero that is sharp, or has little loss, is the plasmon at 20.79 eV.", "Up to 8 eV, the mean ε₂ of the transitions between bands has local peaks of 23 at 1.4 eV and 10 at 6.0 eV. It is already over 1 at 0.3 eV, the lowest energy that is looked at, so no onset is given. A clear window, in which it stays under 1 just above the plasmon, is looked for only where the plasmon lies under 5 eV.", "Between 0.5 and 5 eV, a small sphere of it in water absorbs with its most prominent peak at 4.80 eV, where its cross-section for each volume is 49 μm² per μm³ and ε is 1.4 + 6.9i. The sphere's plasmon needs ε₁ near −3.5 and a small ε₂."]}, "run_times": {"this_property": ["r²SCAN single point with independent-particle optics (4 atoms, 1,024 k-points, 63 bands, k·p interpolation between the k-points): 34 s on 4 vCPUs (Intel Xeon)."]}}